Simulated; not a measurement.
{"formula": "GaAl7N8", "space_group": "Cm", "property": "a dopant's or impurity's charge states, levels and formation energy", "of": {"defect": "Ni on Ga's site"}, "series": ["Guests on Ga's site in GaAl7N8 (Cm)", "Ni on Ga's site in different crystals"], "results": {"r²SCAN": {"method": {"name": "r²SCAN supercell at one k-point, searched from several starting structures in PBEsol, corrected for its size, and set against HSE06's band edges, with the energies of the states that are stable or nearly so from a larger supercell of 128 atoms", "program": "VASP 6.6.1 for the supercells and the alignment of the band edges, and our DFT code for the host's permittivities, gap in HSE06 and competing phases, with our own scripts for the search, the relaxations and the size correction", "known_error": "As it's run here, against 45 measured levels of 3d metals on a site (19 in Si or Ge), this method was 0.21 eV off on average, or 17% of the gap (101% at worst), and mostly too high, where guessing mid-gap is 24% off. Any that it didn't find in the gap (8) count as at its edge. That missed our pass mark, since it often mistook the change from one guest to another. As it's run here, 30 levels of 3d metals were 0.19 eV from measured ones on average, or 22% of their mean depth, and mostly too high. Any that it didn't find in the gap (1) count as at its edge. The tests of the method as it's run here weren't blind: the calculation, and our rules for which values count, were refined after results on those cases had been seen, though nothing was fitted to them. With earlier builds and no larger supercell, a blind test passed our mark on 28 levels of Ti to Cu, nearly all in tetrahedral semiconductors, whose depths were 0.18 eV from measured ones on average (21% of the mean depth), though both in gaps of over 3.5 eV were 0.8 eV too high. Formation energies were checked only for 8 interstitial 3d metals in Si, and were 0.43 eV (16%) from measured ones on average, and mostly too low.", "formation_energies": "They are VASP's, all lowered by 0.04 eV, which is our DFT code's difference from it on single points at a charge of −1, each with its own elements. That is because VASP's PAW files here are lighter."}, "values": {"host_band_gap_in_HSE06_eV": 5.23, "stable_charges": [2, 1, 0, -1, -2], "transition_levels": [{"charges": "+2/+1", "above_valence_band_eV": 0.1, "below_conduction_band_eV": 5.13}, {"charges": "+1/0", "above_valence_band_eV": 0.69, "below_conduction_band_eV": 4.54}, {"charges": "0/-1", "above_valence_band_eV": 2.6, "below_conduction_band_eV": 2.62}, {"charges": "-1/-2", "above_valence_band_eV": 4.81, "below_conduction_band_eV": 0.42}], "formation_energy_with_fermi_level_at_valence_band_top_eV": {"+3": 3.1, "+2": 2.6, "+1": 2.7, "0": 3.39, "-1": 5.99, "-2": 10.8, "-3": 16.63}, "formation_energy_with_fermi_level_in_mid_gap_eV": 3.38, "growth_for_these_energies": {"favours_the_defect": "most", "chemical_potentials_from_elements_at_0_K_eV": {"Ni": -0.66, "Ga": -0.27}, "in_equilibrium_with": ["N₂ gas at 1000 K and 1 bar", "solid Ni₂Ga₃ from the Materials Project", "solid GaN from the Materials Project"]}, "unpaired_electrons": {"+2": 1, "+1": 2, "0": 3, "-1": 2, "-2": 1}, "capture_of_a_carrier": {"charge_before": 0, "captures": "electron", "zero_phonon_line_eV": 2.62, "relaxation_energy_eV": 0.57, "mean_phonon_energy_meV": 87, "huang_rhys_factor": 6.6, "classical_barrier_to_nonradiative_capture_eV": 1.83, "emission_peak_if_radiative_eV": 2.05, "emission_width_at_300_K_eV": 0.55}}, "bader_charges": {"method": "Bader's partition of r²SCAN's density in our DFT code, on VASP's structures and spins, in units of e. They are usually much smaller than formal charges.", "by_the_cell's_charge": {"+2": {"guest": 1.2, "atom_that_it_replaces": 1.65, "nearest_neighbours": [{"element": "N", "count": 4, "mean_charge": -1.89, "in_the_perfect_crystal": -2.29}]}, "+1": {"guest": 1.2, "atom_that_it_replaces": 1.65, "nearest_neighbours": [{"element": "N", "count": 4, "mean_charge": -2.03, "in_the_perfect_crystal": -2.29}]}, "0": {"guest": 1.19, "atom_that_it_replaces": 1.65, "nearest_neighbours": [{"element": "N", "count": 4, "mean_charge": -2.18, "in_the_perfect_crystal": -2.29}]}, "−1": {"guest": 1.01, "atom_that_it_replaces": 1.65, "nearest_neighbours": [{"element": "N", "count": 4, "mean_charge": -2.32, "in_the_perfect_crystal": -2.29}]}, "−2": {"guest": 0.55, "atom_that_it_replaces": 1.65, "nearest_neighbours": [{"element": "N", "count": 4, "mean_charge": -2.38, "in_the_perfect_crystal": -2.29}]}}}, "second_code": {"method": "Our DFT code repeated the stable states in r²SCAN as single points on VASP's structures and spins, with its own PAW files and its own energies of the elements. It then searched each for a lower electronic state, with the spin free and the atoms held. The structures, the band edges, any change in a larger supercell and any hydrogen-like estimate are taken from the first calculation, so those aren't checked.", "levels_above_valence_band": {"(+2/+1)": {"VASP_eV": 0.1, "dft_eV": 0.1, "difference_as_percent_of_the_gap": 0.2}, "(+1/0)": {"VASP_eV": 0.69, "dft_eV": 0.69, "difference_as_percent_of_the_gap": -0.1}, "(0/−1)": {"VASP_eV": 2.6, "dft_eV": 2.6, "difference_as_percent_of_the_gap": 0.0}, "(−1/−2)": {"VASP_eV": 4.81, "dft_eV": 4.84, "difference_as_percent_of_the_gap": 0.6}}, "formation_energy_from_the_elements_in_mid_gap": {"VASP_eV": 3.02, "dft_eV": 2.98, "difference_as_percent": -1.2}, "search_by_charge": {"+2": "It found no state more than 0.05 eV lower.", "+1": "It found no state more than 0.05 eV lower.", "0": "It found no state more than 0.05 eV lower.", "−1": "It found no state more than 0.05 eV lower.", "−2": "It found no state more than 0.05 eV lower."}}}, "HSE06": {"method": {"name": "HSE06 supercell at one k-point, with the atoms relaxed from where r²SCAN left them after a search in PBEsol, and corrected for its size, with r²SCAN's changes of energy in a larger supercell of 128 atoms", "program": "Our DFT code, after the semilocal runs in VASP 6.6.1, with our own scripts for the search, the relaxations and the size correction", "known_error": "As it's run here, against 45 measured levels of 3d metals on a site (19 in Si or Ge), this method was 0.18 eV off on average, or 16% of the gap (101% at worst), where guessing mid-gap is 24% off. Any that it didn't find in the gap (7) count as at its edge. That missed our pass mark, since it often mistook the change from one guest to another. As it's run here, 30 levels of 3d metals were 0.18 eV from measured ones on average, or 21% of their mean depth. Any that it didn't find in the gap (5) count as at its edge. The tests of the method as it's run here weren't blind: the calculation, and our rules for which values count, were refined after results on those cases had been seen, though nothing was fitted to them."}, "values": {"host_band_gap_eV": 5.23, "stable_charges": [1, 0, -1, -2], "transition_levels": [{"charges": "+1/0", "above_valence_band_eV": 0.14, "below_conduction_band_eV": 5.09}, {"charges": "0/-1", "above_valence_band_eV": 2.16, "below_conduction_band_eV": 3.07}, {"charges": "-1/-2", "above_valence_band_eV": 4.81, "below_conduction_band_eV": 0.42}], "capture_of_a_carrier": {"charge_before": 0, "captures": "electron", "zero_phonon_line_eV": 3.07, "relaxation_energy_eV": 0.64, "mean_phonon_energy_meV": 87, "huang_rhys_factor": 7.3, "classical_barrier_to_nonradiative_capture_eV": 2.31, "emission_peak_if_radiative_eV": 2.43, "emission_width_at_300_K_eV": 0.58}}}, "DD-RSH-CAM": {"method": {"name": "DD-RSH-CAM supercell at one k-point, with the atoms relaxed from where r²SCAN left them after a search in PBEsol, and corrected for its size, with r²SCAN's changes of energy in a larger supercell of 128 atoms", "program": "Our DFT code, after the semilocal runs in VASP 6.6.1, with our own scripts for the search, the relaxations and the size correction", "known_error": "As it's run here, against 42 measured levels of 3d metals on a site (19 in Si or Ge), this method was 0.23 eV off on average, or 19% of the gap (89% at worst), where guessing mid-gap is 24% off. Any that it didn't find in the gap (7) count as at its edge. That missed our pass mark, since it often mistook the change from one guest to another. It gave no value for 3 more. As it's run here, 27 levels of 3d metals were 0.44 eV from measured ones on average, or 51% of their mean depth. We count that as a miss. Any that it didn't find in the gap (7) count as at its edge. It gave no value for 3 more, which may be the harder ones. The tests of the method as it's run here weren't blind: the calculation, and our rules for which values count, were refined after results on those cases had been seen, though nothing was fitted to them."}, "values": {"host_band_gap_eV": 5.99, "stable_charges": [1, 0, -1], "transition_levels": [{"charges": "+1/0", "above_valence_band_eV": 0.39, "below_conduction_band_eV": 5.6}, {"charges": "0/-1", "above_valence_band_eV": 2.3, "below_conduction_band_eV": 3.69}], "capture_of_a_carrier": {"charge_before": 0, "captures": "electron", "zero_phonon_line_eV": 3.69, "relaxation_energy_eV": 0.84, "mean_phonon_energy_meV": 91, "huang_rhys_factor": 9.2, "classical_barrier_to_nonradiative_capture_eV": 2.44, "emission_peak_if_radiative_eV": 2.85, "emission_width_at_300_K_eV": 0.67}}}}, "agreement": "The functionals r²SCAN, HSE06 and DD-RSH-CAM agree that this defect can turn positive (a donor level) or negative (an acceptor level), but not on its charges: in r²SCAN it is stable at a charge of +2, +1, 0, −1 and −2; in HSE06 at +1, 0, −1 and −2; in DD-RSH-CAM at +1, 0 and −1. A level counts here however deep it is, and needn't dope the crystal. Of the levels that can be compared, (0/−1) differs most: r²SCAN, HSE06 and DD-RSH-CAM put it 50%, 41% and 38% of the way up their gaps, and differ by 12% of the gap. These results aren't independent: the hybrids start from r²SCAN's structures and spins, or from each other's, and try no other charge, and r²SCAN takes HSE06's band edges.", "formation_energy_from_the_elements_in_mid_gap": {"about": "The guest comes from its element at 0 K, and any atom that it replaces returns to its own, so no compound limits their chemical potentials. The Fermi level is in the middle of HSE06's gap, and each method has its own lowest charge there. The elements have r²SCAN's structures and magnetic orders in each method, but for weak moments and moves worth under 0.05 eV, and any change that r²SCAN found in a larger supercell is added in each. Unless it's noted otherwise, the r²SCAN and rev-vdW-DF2 values are VASP's, shifted by our DFT code's difference from it on single points in r²SCAN. The HSE06 value comes from the same code and supercells as its levels, with no dispersion forces. The rev-vdW-DF2 value comes from single points in VASP on r²SCAN's structures and spins, at each charge within 0.5 eV of the lowest in r²SCAN. HSE06's and rev-vdW-DF2's formation energies haven't been checked against measurements. The charge in mid-gap is −1 in r²SCAN, −1 in HSE06, 0 in rev-vdW-DF2. HSE06's value rests on elemental Ni, and a hybrid is poorly suited to a magnetic metal.", "r²SCAN": {"program": "VASP, shifted towards our DFT code", "charge": -1, "energy_eV": 2.98}, "HSE06": {"program": "our DFT code", "charge": -1, "energy_eV": 2.21, "by_charge_with_fermi_level_at_valence_band_top_eV": {"+1": 2.52, "0": 2.66, "−1": 4.82, "−2": 9.63}}, "rev-vdW-DF2": {"program": "VASP, shifted towards our DFT code", "charge": 0, "energy_eV": 3.28}, "agreement": {"on_the_sign": "they agree", "spread_eV": 1.07, "spread_as_percent_of_the_mean_size": 38}}, "explaining_quantities": {"about": "These are for the first supercell, and the charges that came out stable, except those whose energy is only an estimate. Each functional relaxes from the last one's structure, and stops once it's predicted to gain under 8 meV more (16 in r²SCAN, after its first step), so distances may be a few hundredths of an Å off its own minimum, or still the last one's. One k-point can split bonds that should be equal, by as much as 6% for a soft centre in a narrow gap, and so a splitting of that size doesn't show a real distortion. A guest's move off its site may be false too. Orbitals are Kohn–Sham ones at the supercell's one k-point, which misses the band edges, and count from that functional's own valence-band top with no correction for the cell's charge, so they aren't transition levels. The nearest atoms needn't all be bonded.", "host_band_edges_on_r²SCAN's_structure_with_the_mean_potentials_aligned": {"r²SCAN": {"valence_band_top_eV": 0.0, "conduction_band_bottom_eV": 4.48}, "HSE06": {"valence_band_top_eV": -0.63, "conduction_band_bottom_eV": 4.59}}, "host_static_permittivity_in_r²SCAN_principal_values": [8.0, 8.0, 9.3], "r²SCAN": {"moments_and_shares": "within VASP's atomic spheres", "nearest_atoms_of_the_replaced_atom_Å": {"N": [1.94, 1.94, 1.94, 1.95]}, "by_charge": {"+2": {"nearest_atoms_Å": {"N": [1.86, 1.86, 1.86, 1.87]}, "guest_off_its_site_Å": 0.03, "largest_move_of_a_host_atom_Å": 0.12, "the_cell's_moment_μB": 1, "moment_on_the_guest_μB": 0.71, "highest_filled_orbital": {"eV": -0.23, "percent_on_the_guest": 31}, "lowest_empty_orbital": {"eV": 0.24, "percent_on_the_guest": 40}}, "+1": {"nearest_atoms_Å": {"N": [1.89, 1.9, 1.91, 1.91]}, "guest_off_its_site_Å": 0.02, "largest_move_of_a_host_atom_Å": 0.08, "the_cell's_moment_μB": 2, "moment_on_the_guest_μB": 1.32, "highest_filled_orbital": {"eV": 0.07, "percent_on_the_guest": 31}, "lowest_empty_orbital": {"eV": 0.38, "percent_on_the_guest": 37}}, "0": {"nearest_atoms_Å": {"N": [1.94, 1.94, 1.94, 1.95]}, "guest_off_its_site_Å": 0.0, "largest_move_of_a_host_atom_Å": 0.01, "the_cell's_moment_μB": 3, "moment_on_the_guest_μB": 1.78, "highest_filled_orbital": {"eV": 0.29, "percent_on_the_guest": 30}, "lowest_empty_orbital": {"eV": 1.92, "percent_on_the_guest": 73}}, "-1": {"nearest_atoms_Å": {"N": [2.0, 2.01, 2.01, 2.02]}, "guest_off_its_site_Å": 0.05, "largest_move_of_a_host_atom_Å": 0.11, "the_cell's_moment_μB": 2, "moment_on_the_guest_μB": 1.56, "highest_filled_orbital": {"eV": 1.71, "percent_on_the_guest": 72}, "lowest_empty_orbital": {"eV": 3.24, "percent_on_the_guest": 85}}, "-2": {"nearest_atoms_Å": {"N": [2.01, 2.01, 2.02, 2.28]}, "guest_off_its_site_Å": 0.27, "largest_move_of_a_host_atom_Å": 0.15, "the_cell's_moment_μB": 1, "moment_on_the_guest_μB": 0.95, "highest_filled_orbital": {"eV": 3.39, "percent_on_the_guest": 86}, "lowest_empty_orbital": {"eV": 4.5, "percent_on_the_guest": 90}}}}, "HSE06": {"moments_and_shares": "Hirshfeld's and Voronoi's, in our DFT code", "nearest_atoms_of_the_replaced_atom_Å": {"N": [1.93, 1.93, 1.94, 1.95]}, "by_charge": {"+1": {"nearest_atoms_Å": {"N": [1.89, 1.89, 1.89, 1.91]}, "guest_off_its_site_Å": 0.03, "largest_move_of_a_host_atom_Å": 0.07, "the_cell's_moment_μB": 2, "moment_on_the_guest_μB": 1.64, "highest_filled_orbital": {"eV": -0.19, "percent_on_the_guest": 8}, "lowest_empty_orbital": {"eV": 0.89, "percent_on_the_guest": 18}}, "0": {"nearest_atoms_Å": {"N": [1.93, 1.93, 1.93, 1.95]}, "guest_off_its_site_Å": 0.01, "largest_move_of_a_host_atom_Å": 0.02, "the_cell's_moment_μB": 3, "moment_on_the_guest_μB": 1.97, "highest_filled_orbital": {"eV": 0.03, "percent_on_the_guest": 8}, "lowest_empty_orbital": {"eV": 3.07, "percent_on_the_guest": 60}}, "-1": {"nearest_atoms_Å": {"N": [2.01, 2.01, 2.01, 2.03]}, "guest_off_its_site_Å": 0.04, "largest_move_of_a_host_atom_Å": 0.11, "the_cell's_moment_μB": 2, "moment_on_the_guest_μB": 1.68, "highest_filled_orbital": {"eV": 1.05, "percent_on_the_guest": 42}, "lowest_empty_orbital": {"eV": 4.81, "percent_on_the_guest": 72}}, "-2": {"nearest_atoms_Å": {"N": [2.02, 2.03, 2.04, 2.29]}, "guest_off_its_site_Å": 0.25, "largest_move_of_a_host_atom_Å": 0.16, "the_cell's_moment_μB": 1, "moment_on_the_guest_μB": 0.95, "highest_filled_orbital": {"eV": 3.0, "percent_on_the_guest": 71}, "lowest_empty_orbital": {"eV": 6.4, "percent_on_the_guest": 1}}}}, "DD-RSH-CAM": {"moments_and_shares": "Hirshfeld's and Voronoi's, in our DFT code", "nearest_atoms_of_the_replaced_atom_Å": {"N": [1.93, 1.93, 1.94, 1.95]}, "by_charge": {"+1": {"nearest_atoms_Å": {"N": [1.88, 1.88, 1.88, 2.08]}, "guest_off_its_site_Å": 0.1, "largest_move_of_a_host_atom_Å": 0.07, "the_cell's_moment_μB": 2, "moment_on_the_guest_μB": 2.19, "highest_filled_orbital": {"eV": -0.25, "percent_on_the_guest": 0}, "lowest_empty_orbital": {"eV": 1.84, "percent_on_the_guest": 8}}, "0": {"nearest_atoms_Å": {"N": [1.92, 1.92, 1.92, 1.94]}, "guest_off_its_site_Å": 0.01, "largest_move_of_a_host_atom_Å": 0.02, "the_cell's_moment_μB": 3, "moment_on_the_guest_μB": 2.3, "highest_filled_orbital": {"eV": -0.09, "percent_on_the_guest": 2}, "lowest_empty_orbital": {"eV": 4.88, "percent_on_the_guest": 65}}, "-1": {"nearest_atoms_Å": {"N": [2.02, 2.02, 2.03, 2.05]}, "guest_off_its_site_Å": 0.03, "largest_move_of_a_host_atom_Å": 0.12, "the_cell's_moment_μB": 2, "moment_on_the_guest_μB": 1.83, "highest_filled_orbital": {"eV": 0.47, "percent_on_the_guest": 21}, "lowest_empty_orbital": {"eV": 7.16, "percent_on_the_guest": 1}}}}}, "structure": {"host": {"relaxed_in": "r²SCAN", "relaxed_by": "our DFT code", "cell": {"a": 10.019, "b": 6.231, "c": 7.364, "beta": 132.87}, "sites": [["Ga", "2a", 0, 0, 0], ["Al", "2a", 0.0854, 0, 0.6667], ["Al", "2a", 0.5012, 0, 0.0005], ["Al", "2a", 0.5827, 0, 0.666], ["Al", "4b", 0.2511, 0.2502, 0.5008], ["Al", "4b", 0.3348, 0.2494, 0.1681], ["N", "2a", 0.3109, 0, 0.0007], ["N", "2a", 0.3929, 0, 0.6667], ["N", "2a", 0.8052, 0, 1], ["N", "2a", 0.8928, 0, 0.6602], ["N", "4b", 0.0613, 0.2506, 0.5008], ["N", "4b", 0.1471, 0.2548, 0.1709]], "starting_structure": "an ordered model of a disordered alloy, made by putting other elements into a structure from the Materials Project or the Crystallography Open Database and relaxing it with the learned potential PET-OMat"}, "defect_in_r²SCAN": {"supercell_vectors_Å": [[-5.009, -6.231, -5.396], [5.009, -6.231, 5.396], [-5.01, -6.231, 5.398]], "the_16_nearest_atoms_from_the_guest_by_charge_Å": {"+2": [["N", 0.55, 1.51, 0.93], ["N", 0.55, -1.51, 0.93], ["N", 0.56, 0.0, -1.78], ["N", -1.87, 0.0, 0.02], ["Al", 2.53, 0.0, -1.77], ["Al", 2.53, 1.53, 0.92], ["Al", 2.53, -1.53, 0.92], ["Al", -2.5, 0.0, -1.83], ["N", 3.11, 0.0, 0.02], ["Al", -2.5, 1.6, 0.95], ["Al", -2.5, -1.6, 0.95], ["Al", -0.04, 1.59, -2.69], ["Al", -0.04, -1.6, -2.69], ["Al", -0.04, 3.13, -0.02], ["Al", -0.04, -3.14, -0.02], ["Al", -0.04, 1.53, 2.77]], "+1": [["N", -1.89, 0.01, 0.01], ["N", 0.55, 1.57, 0.91], ["N", 0.58, 0.0, -1.82], ["N", 0.56, -1.58, 0.91], ["Al", 2.5, 1.54, 0.9], ["Al", 2.5, -1.55, 0.9], ["Al", 2.51, 0.0, -1.79], ["Al", -2.49, -1.59, 0.92], ["Al", -2.49, 1.6, 0.92], ["N", 3.1, 0.0, 0.0], ["Al", -2.5, 0.0, -1.84], ["Al", -0.02, 1.58, -2.7], ["Al", -0.02, -1.58, -2.7], ["Al", -0.02, -1.55, 2.72], ["Al", -0.02, 1.55, 2.72], ["Al", -0.02, 3.14, -0.02]], "0": [["N", 0.61, 1.59, 0.92], ["N", 0.61, -1.59, 0.92], ["N", 0.63, 0.0, -1.84], ["N", -1.95, 0.0, 0.0], ["Al", -2.49, -1.56, 0.91], ["Al", -2.49, 1.56, 0.91], ["Al", -2.5, 0.0, -1.81], ["Al", 2.51, 1.55, 0.9], ["Al", 2.51, -1.55, 0.9], ["Al", 2.53, 0.0, -1.79], ["Al", 0.0, -1.56, -2.69], ["Al", 0.0, 1.56, -2.69], ["Al", 0.0, -3.12, -0.01], ["Al", 0.0, 3.12, -0.01], ["N", 3.12, 0.0, 0.0], ["Al", 0.0, 1.55, 2.71]], "-1": [["N", 0.63, 0.0, -1.9], ["N", 0.6, 1.63, 1.01], ["N", 0.6, -1.63, 1.01], ["N", -2.02, 0.0, 0.05], ["Al", 2.49, 0.0, -1.77], ["Al", -2.52, 0.0, -1.74], ["Al", 2.46, -1.55, 0.96], ["Al", 2.46, 1.55, 0.95], ["Al", -0.01, -1.55, -2.66], ["Al", -0.01, 1.55, -2.66], ["N", 3.09, 0.0, 0.05], ["Al", -2.51, -1.54, 0.95], ["Al", -2.51, 1.55, 0.95], ["Al", -0.01, -3.1, 0.06], ["Al", -0.01, 3.1, 0.06], ["Al", -0.02, 1.56, 2.74]], "-2": [["N", 0.78, -0.24, -1.84], ["N", 0.75, 1.47, 1.15], ["N", -2.01, -0.21, 0.13], ["N", 0.73, -1.86, 1.1], ["Al", 0.09, 1.32, -2.5], ["Al", 0.1, 2.84, 0.13], ["Al", -2.41, -0.21, -1.65], ["Al", -2.39, 1.33, 1.03], ["Al", 2.58, 1.34, 1.05], ["Al", 0.1, -1.76, -2.55], ["Al", 2.61, -0.22, -1.67], ["Al", -2.39, -1.75, 1.04], ["Al", 0.1, 1.35, 2.84], ["N", 3.22, -0.21, 0.14], ["Al", 2.56, -1.75, 1.04], ["Al", 0.11, -3.28, 0.15]]}}}, "notes": {"on all the methods": ["Charges from +3 to −3 were calculated, in a supercell of 64 atoms whose images lie 9.6 Å apart. There, at one mean-value k-point, away from Γ, VASP relaxed 73 defect structures with PBEsol, and then, with r²SCAN, the best at each charge that the defect held. A relaxation stops, often at its first step in the second functional, once it is predicted to gain under 4 meV more in the first or 8 meV in the second (16 after its first step), and that gain is counted. One that runs out of steps may have up to 50 meV left. The size correction (after Kumagai and Oba) uses a static permittivity of 8.0 to 9.3 by axis. Of the structures in PBEsol, 24 began from random distortions, at charges of +3, +2, +1, 0, −1 and −2. Where PBEsol left other forms near the best there, the lowest few were relaxed in r²SCAN too. Last, four in PBEsol began from the best structure of a nearby charge. That stage found no clearly lower state that is counted. Since the first supercell's size can decide between close structures, two more of them, at a charge of −2, were relaxed in r²SCAN in a larger one too. No clearly lower state came of that.", "Only the nearest neighbours are listed, so longer bonds may be left out.", "Every value leaves out spin–orbit coupling, which in r²SCAN hardly changes the host's gap.", "The host was relaxed with its symmetry kept. On a coarser k-mesh that both codes took, VASP's gap with the supercell's PAW files differs from our DFT code's in HSE06 by −0.008 eV (−0.2%), and in DD-RSH-CAM by −0.045 eV (−0.7%). The conduction-band bottom is set by our DFT code's gap, so depths below it from VASP's cells would change by as much against VASP's own.", "DD-RSH-CAM's share of exact exchange comes from the electronic permittivity in r²SCAN, and wasn't made self-consistent. Fitted to the screening in the random-phase approximation on r²SCAN's bands, its inverse range is 1.44 Å⁻¹.", "The search can still miss a lower structure. In 91 settled defects of a random sample, twelve further random starting structures at each charge that they held lowered the least energy at some Fermi level by over 0.1 eV in 11, in r²SCAN's first supercell. The median of those falls was 0.4 eV (17% of the gap), and the largest 1.9 eV. Counting unstable charges too, 27 of 424 states fell by over 0.1 eV. This record's values include no such further random structures.", "To scale any error here, 0.1 eV is 1.9% of this crystal's gap in HSE06. The tests and other runs of ours that the methods' notes cite mostly used earlier builds of the programs."], "on r²SCAN": ["Aligned by the mean electrostatic potential, HSE06's valence-band top lies 0.63 eV below r²SCAN's, and its conduction-band bottom 0.11 eV above r²SCAN's, whose gap is 4.48 eV with the supercell's settings. Unless it is said below, a deep level stays put while those edges move, so its depth changes by that edge's shift.", "With r²SCAN, VASP also relaxed the states that are stable or nearly so in a larger supercell, of 128 atoms whose images lie 11.8 Å apart, and corrected them likewise. That changed their energies by +0.07 eV at +2, +0.06 eV at +1, +0.04 eV at 0, +0.02 eV at −1 and +0.10 eV at −2. The results include those changes, while the structures and the relaxation that follows a capture are the first cell's. Any other charge takes the change of the nearest one that was repeated. Counting from the valence-band top, the first cell alone gave (+2/+1) at 0.11 eV; (+1/0) at 0.71 eV; (0/−1) at 2.62 eV; (−1/−2) at 4.73 eV.", "At a charge of −1, with two unpaired electrons and 85% of the atoms' spin on one Ni, it has 4 N at 2.01 Å, where Ga had 4 N at 1.94 Å. At a charge of −2, with one unpaired electron and 92% of the atoms' spin on one Ni, it has 4 N at 2.01 to 2.28 Å, where Ga had 4 N at 1.94 Å, and lies 0.3 Å off the site. At a charge of 0, with three unpaired electrons and 69% of the atoms' spin on one Ni, it has 4 N at 1.94 Å, where Ga had 4 N at 1.94 Å. At a charge of +1, with two unpaired electrons and 66% of the atoms' spin on one Ni, it has 4 N at 1.90 Å, where Ga had 4 N at 1.94 Å. At a charge of +2, with one unpaired electron and 66% of the atoms' spin on one Ni, it has 4 N at 1.86 Å, where Ga had 4 N at 1.94 Å.", "These energies put the crystal 2 meV per atom above its competing phases of other formulas, which is within the functional's error, so it is taken as level with them, which narrows the chemical potentials' range or fixes them.", "At a charge of 0 the defect can capture an electron from the conduction-band bottom, which frees 2.62 eV. The atoms then move, by 0.8 amu^½ Å in mass-weighted distance, and give 0.57 eV to phonons, so the emission peaks at 2.05 eV. Of that relaxation, 0.23 eV is the correction for the cell's size, mostly for the ions' polarisation beyond it. The motion and its forces are only those within the cell. By the forces that set off that motion, the phonons' mean energy is 87 meV, and so the Huang–Rhys factor is 6.6. That makes the band 0.53 eV wide at half its height in the cold, and 0.55 eV at 300 K. The two states' parabolas cross 1.8 eV up, which is the classical barrier to capture without light. Any error in HSE06's gap passes into these energies. Stiff modes rule the phonons' mean energy, so the Huang–Rhys factor is a lower bound. This isn't the light of a transition within Ni's own d or f shells, which wasn't calculated. In our tests of an earlier version of this method in GaN, emission peaks were 0.15 to 0.9 eV too low, or 4 to 26% of its gap.", "Where Ni has a partly filled d or f shell, its levels are less sure, since r²SCAN misplaces such a shell. That near the valence-band top, and at so high a charge, (+2/+1) may not lie in the gap at all, given the error of the correction for the cell's size.", "N₂ is taken as no richer than at 1000 K and 1 bar, and all else is at 0 K.", "At a charge of +3, where it isn't stable, the last carriers may be the band's own, which only so small a cell holds near the defect. The size correction reaches 2.4 eV in the first supercell, so the energy at a charge of +3 and −3 is less sure. The level (+2/+1) lies inside r²SCAN's own valence band, and would leave the gap if it moved with that edge to HSE06's. HSE06 often makes so wide a gap too narrow, by a few tenths of an eV or, in the widest, by over 2 eV, so levels may lie further from one edge or both than is given, and one just inside the true gap may be missed. The edges' error also passes into the formation energies of charged states, and of those with a shallow or localised carrier.", "The chemical potentials rest on energies at 0 K in r²SCAN, by our DFT code, of the elements, the host and any competing phases, each relaxed within its symmetry and searched for lower magnetic states in small cells. Those phases were picked from lists of known and predicted crystals by earlier calculations and learned potentials' estimates, so one may have been missed. Unmeasured cells that seem to be only the host with a little of the guest weren't counted."], "on HSE06": ["Our DFT code then relaxed the perfect cell and eight of the defect's structures in HSE06, on the same lattice. The perfect cell's atoms moved by up to 0.01 Å, which gained 0.01 eV, and the defect's structures were given the same moves beforehand. The valence-band top and the gap of 5.23 eV are HSE06's by our DFT code for the crystal's own cell, whose atoms were relaxed likewise, but on a k-mesh and with its symmetry kept. That hardly changed the gap.", "At each structure's end our DFT code searched for a lower electronic state, with the net spin free. The atoms were held in that search, so it can miss a state that is lower only once they have moved. For the states that count it found none more than 0.03 eV lower.", "With r²SCAN, VASP also relaxed the states that are stable or nearly so in a larger supercell, of 128 atoms whose images lie 11.8 Å apart, and corrected them likewise. That changed their energies by +0.07 eV at +2, +0.06 eV at +1, +0.04 eV at 0, +0.02 eV at −1 and +0.10 eV at −2. HSE06 wasn't run in that cell, and its energies at those charges are given the same changes. Any other charge takes the change of the nearest one that was repeated.", "As the Fermi level rises through the gap, the defect's charge goes from +1 to 0, then −1, then −2. (+1/0) lies 0.14 eV above the valence-band top and 5.09 eV below the conduction-band bottom. (0/−1) lies 2.16 eV above the valence-band top and 3.07 eV below the conduction-band bottom. (−1/−2) lies 4.81 eV above the valence-band top and 0.42 eV below the conduction-band bottom.", "Counting from the valence-band top, the study from r²SCAN's energies, in the same gap, has (+2/+1) at 0.10 eV; (+1/0) at 0.69 eV; (0/−1) at 2.60 eV; (−1/−2) at 4.81 eV.", "At a charge of −1, with two unpaired electrons and 84% of the atoms' spin on one Ni, it has 4 N at 2.01 Å, where Ga had 4 N at 1.93 Å. At a charge of 0, with three unpaired electrons and 65% of the atoms' spin on one Ni, it has 4 N at 1.93 Å, where Ga had 4 N at 1.93 Å. At a charge of −2, with one unpaired electron and 91% of the atoms' spin on one Ni, it has 4 N at 2.02 to 2.29 Å, where Ga had 4 N at 1.93 Å. At a charge of +1, with two unpaired electrons and 62% of the atoms' spin on one Ni, it has 4 N at 1.89 to 1.91 Å, where Ga had 4 N at 1.93 Å.", "The defect's own relaxation in HSE06 gained 0.06 eV at +3, 0.01 eV at +2, 0.02 eV at +1, 0.01 eV at 0, 0.01 eV at −1, 0.02 eV at −2 and 0.04 eV at −3.", "At a charge of 0 the defect can capture an electron from the conduction-band bottom, which frees 3.07 eV. The atoms then move, by 0.8 amu^½ Å in mass-weighted distance, and give 0.64 eV to phonons, so the emission peaks at 2.43 eV. Of that relaxation, 0.23 eV is the correction for the cell's size, mostly for the ions' polarisation beyond it. The motion and its forces are only those within the cell. By the forces that set off that motion, the phonons' mean energy is 87 meV, and so the Huang–Rhys factor is 7.3. That makes the band 0.56 eV wide at half its height in the cold, and 0.58 eV at 300 K. The two states' parabolas cross 2.3 eV up, which is the classical barrier to capture without light. Any error in HSE06's gap passes into these energies. Stiff modes rule the phonons' mean energy, so the Huang–Rhys factor is a lower bound. This isn't the light of a transition within Ni's own d or f shells, which wasn't calculated. This hybrid's light, as it's calculated here, wasn't checked against measurement.", "Where Ni has a partly filled d or f shell, its levels are less sure, since its starting structures and spins come from semilocal functionals, and a hybrid too can misplace such a shell.", "HSE06 often makes so wide a gap too narrow, by a few tenths of an eV or, in the widest, by over 2 eV, so levels may lie further from one edge or both than is given, and one just inside the true gap may be missed."], "on DD-RSH-CAM": ["Our DFT code then relaxed the perfect cell and eight of the defect's structures in DD-RSH-CAM, on the same lattice. The perfect cell's atoms moved by up to 0.01 Å, which gained 0.00 eV, and the defect's structures were given the same moves beforehand. The valence-band top and the gap of 5.99 eV are DD-RSH-CAM's by our DFT code for the crystal's own cell, whose atoms were relaxed likewise, but on a k-mesh and with its symmetry kept. That hardly changed the gap. DD-RSH-CAM's share of exact exchange falls from 100% at short range to 23% at long range, which is the inverse of the crystal's electronic permittivity, and is half way between at 0.3 Å.", "At each structure's end our DFT code searched for a lower electronic state, with the net spin free. The atoms were held in that search, so it can miss a state that is lower only once they have moved. At a charge of +3 the state that counts is that search's, with opposed moments and no net spin, and lies 1.62 eV below the state with no net spin from which the search began, which is part of its gain on relaxing. At a charge of −3 the state that counts is that search's, with opposed moments and no net spin, and lies 0.37 eV below the state with no net spin from which the search began, which is part of its gain on relaxing.", "With r²SCAN, VASP also relaxed the states that are stable or nearly so in a larger supercell, of 128 atoms whose images lie 11.8 Å apart, and corrected them likewise. That changed their energies by +0.07 eV at +2, +0.06 eV at +1, +0.04 eV at 0, +0.02 eV at −1 and +0.10 eV at −2. DD-RSH-CAM wasn't run in that cell, and its energies at those charges are given the same changes. Any other charge takes the change of the nearest one that was repeated.", "As the Fermi level rises through the gap, the defect's charge goes from +1 to 0, then −1. (+1/0) lies 0.39 eV above the valence-band top and 5.60 eV below the conduction-band bottom. (0/−1) lies 2.30 eV above the valence-band top and 3.69 eV below the conduction-band bottom.", "Counting from the valence-band top, the study from r²SCAN's energies, in HSE06's gap of 5.2 eV, has (+2/+1) at 0.10 eV; (+1/0) at 0.69 eV; (0/−1) at 2.60 eV; (−1/−2) at 4.81 eV. That puts (+2/+1) 5.13 eV, (+1/0) 4.54 eV, (0/−1) 2.62 eV and (−1/−2) 0.42 eV below HSE06's conduction-band bottom.", "At a charge of −1, with two unpaired electrons and 92% of the atoms' spin on one Ni, it has 4 N at 2.02 to 2.05 Å, where Ga had 4 N at 1.94 Å. At a charge of 0, with three unpaired electrons and 76% of the atoms' spin on one Ni, it has 4 N at 1.93 Å, where Ga had 4 N at 1.94 Å. At a charge of +1, with two unpaired electrons and 65% of the atoms' spin on one Ni, it has 4 N at 1.88 to 2.08 Å, where Ga had 4 N at 1.94 Å.", "The defect's own relaxation in DD-RSH-CAM gained 1.75 eV at +3, 0.18 eV at +2, 0.16 eV at +1, 0.01 eV at 0, 0.03 eV at −1, 0.05 eV at −2 and 0.51 eV at −3.", "At a charge of 0 the defect can capture an electron from the conduction-band bottom, which frees 3.69 eV. The atoms then move, by 0.9 amu^½ Å in mass-weighted distance, and give 0.84 eV to phonons, so the emission peaks at 2.85 eV. Of that relaxation, 0.25 eV is the correction for the cell's size, mostly for the ions' polarisation beyond it. The motion and its forces are only those within the cell. By the forces that set off that motion, the phonons' mean energy is 91 meV, and so the Huang–Rhys factor is 9.2. That makes the band 0.65 eV wide at half its height in the cold, and 0.67 eV at 300 K. The two states' parabolas cross 2.4 eV up, which is the classical barrier to capture without light. Any error in DD-RSH-CAM's gap passes into these energies. Stiff modes rule the phonons' mean energy, so the Huang–Rhys factor is a lower bound. This isn't the light of a transition within Ni's own d or f shells, which wasn't calculated. This hybrid's light, as it's calculated here, wasn't checked against measurement.", "Where Ni has a partly filled d or f shell, its levels are less sure, since its starting structures and spins come from semilocal functionals, and a hybrid too can misplace such a shell.", "The search can miss holes that are trapped on separate anions, and the hybrid was given a further start for them only where its notes say so, on one choice of atoms. So a state with several holes may lie lower than any here, by some tenths of an eV or more, which would move or add levels on the valence band's side."]}, "run_times": ["HSE06 single point, with a search for lower states, in our DFT code, 2 runs (64 atoms): 99 to 467 s each on 8 vCPUs (AMD EPYC).", "HSE06 relaxation, with a search for lower states, in our DFT code, 9 runs (64 atoms): 53 to 1,961 s each on 8 vCPUs (AMD EPYC, Intel Xeon).", "HSE06 band edges of the host in our DFT code (16 atoms): 16 s on 16 vCPUs (AMD EPYC).", "HSE06 relaxation of the host's own cell in our DFT code (16 atoms): 155 s on 8 vCPUs (Intel Xeon).", "HSE06 band edges of the host in our DFT code (16 atoms): 84 s on 8 vCPUs (Intel Xeon).", "DD-RSH-CAM single point, with a search for lower states, in our DFT code, 2 runs (64 atoms): 124 to 586 s each on 8 vCPUs (AMD EPYC).", "DD-RSH-CAM relaxation, with a search for lower states, in our DFT code, 9 runs (64 atoms): 70 to 3,166 s each on 8 vCPUs (AMD EPYC, Intel Xeon).", "DD-RSH-CAM band edges of the host in our DFT code (16 atoms): 28 s on 16 vCPUs (AMD EPYC).", "DD-RSH-CAM relaxation of the host's own cell in our DFT code (16 atoms): 94 s on 8 vCPUs (AMD EPYC).", "DD-RSH-CAM band edges of the host in our DFT code (16 atoms): 79 s on 8 vCPUs (AMD EPYC).", "HSE06 single point of a reference in our DFT code, 2 runs (1 to 4 atoms): 38 to 205 s each on 8 vCPUs (AMD EPYC, Intel Xeon).", "r²SCAN single point, with a search for lower states, in our DFT code, 6 runs (64 atoms): 20 to 116 s each on 8 vCPUs (AMD EPYC, Intel Xeon).", "r²SCAN single point of a reference in our DFT code, 2 runs (1 to 4 atoms): 4 to 12 s each on 8 vCPUs (AMD EPYC, Intel Xeon)."]}